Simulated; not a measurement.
{"formula": "Co5Ir3", "space_group": "C2/c", "property": "vacancy", "of": {"defect": "Ir vacancy", "site": ["Ir", "4e", 0, 0.5409, 0.25], "charge": 0}, "method": {"name": "r²SCAN supercell, relaxed in a fixed cell", "program": "dft", "known_error": "In 25 pure metals the vacancy's energy was 0.3 eV from the measured one on average and up to 1.1 eV off; no alloy or metallic compound was checked, and of magnetic compounds only two oxides, whose O vacancies were 0.3 and 0.9 eV too high."}, "notes": ["It is in a ferromagnetic supercell of 64 atoms that repeats every 9.8 Å.", "An element's sites are numbered in the order in which the structure lists them.", "The values leave out spin–orbit coupling.", "The remaining notes are on the crystal's structure and ground state.", "r²SCAN puts the magnetic metals Cr, Fe and Co too low in energy beside many of their compounds, so one that has been made can seem unstable, most of all where that element is among its competing phases.", "r²SCAN can give a metal moments that are too large, or that the real one lacks, and can choose the wrong order."], "caution": "Some of these results are doubtful; see the notes after them.", "values": {"formation_energy_with_its_atom_put_in_its_element_eV": 1.77, "the_same_with_no_atom_moved_eV": 2.0, "element_as": "fcc Ir (space group Fm-3m)", "change_of_net_moment_muB": 1.4}, "structure": {"cell": {"a": 9.819, "b": 9.059, "c": 4.908, "beta": 116.07}, "sites": [["Co", "4e", 0, 0.0421, 0.25], ["Co", "8f", 0.1269, 0.29, 0.4979], ["Co", "8f", 0.2471, 0.0426, 0.7382], ["Ir", "4e", 0, 0.5409, 0.25], ["Ir", "8f", 0.1256, 0.2034, 0.0057]], "relaxed_in": "r²SCAN", "starting_structure": "a calculated one from the Alexandria database"}, "ground_state": {"method": "r²SCAN", "program": "dft", "energy_above_hull_meV_per_atom": 34, "magnetic_order": "ferromagnetic"}, "notes_on_the_results": {"notes": ["Of the sites that DFT relaxed, the cheapest is Ir1.", "Relaxing moves the nearest atoms: 4 Ir by 0.08 Å inwards on average; 8 Co by 0.04 Å inwards on average.", "A learned potential (PET-OMat) gave DFT its first guesses, and found no other low minimum by pushing the atoms around this vacancy. Also relaxed: Ir2, 0.09 eV higher (its largest move is Ir's 0.09 Å).", "The crystal lies above a mixture that has elemental Ir, so Ir's chemical potential in it may be above the element's, which would raise the energy by as much."]}, "run_times": {"this_property": ["The learned potential PET-OMat, relaxations of a supercell with a vacancy (63 atoms, 2 defect positions): 33 s on 16 vCPUs (AMD EPYC).", "r²SCAN relaxation in a fixed cell, 3 runs (3×3×3 k-mesh, spin-polarised): from 2.4 min (64 atoms, 4 steps) to 4.2 min (63 atoms, 4 steps) on 16 vCPUs (AMD EPYC), summing to 9.5 min.", "r²SCAN single point, 6 runs (spin-polarised): from 16 s (16 atoms, 108 k-points) to 16 min (63 atoms, 192 k-points) on 16 vCPUs, summing to 34 min.", "Together these used 12 vCPU-hours.", "Its runs, timed or not, include those on the perfect crystal, but not any shared ones behind its element's energy."]}}